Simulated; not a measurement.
{"formula": "Mg2RhPt3Si4", "space_group": "P-4m2", "property": "electric field gradients and quadrupole couplings", "method": {"name": "r²SCAN", "program": "dft", "known_error": "These runs use's own PAW data, which differ from the ground state's."}, "notes": ["The gradients are for atoms at rest. Vzz is the tensor's principal value of largest size. A coupling is the size of eQVzz/h, for the isotope's tabulated quadrupole moment Q (Stone, IAEA, INDC(NDS)-0833, 2021). A site's number counts its element's sites in the structure's order.", "Spin–orbit coupling is left out, which can move the gradients at and beside Pt. In our tests it moved some heavy elements' by next to nothing, and Bi's in Bi₂Se₃ by over half."], "caution": "Some of these results are doubtful; see the notes after them.", "values": {"sites": {"Mg": {"Vzz_1e21_V_per_m2": 0.51, "asymmetry": 0.09, "isotope": "25Mg", "quadrupole_coupling_size_MHz": 2.45, "highest_NQR_line_MHz": 0.733}, "Rh": {"Vzz_1e21_V_per_m2": 2.12, "asymmetry": 0.0}, "Pt1": {"Vzz_1e21_V_per_m2": 12.8, "asymmetry": 0.0, "Vzz_axis": "along c"}, "Pt2": {"Vzz_1e21_V_per_m2": -16.2, "asymmetry": 0.1, "Vzz_axis": "along c (towards a neighbouring Si)"}, "Si1": {"Vzz_1e21_V_per_m2": -2.19, "asymmetry": 0.0}, "Si2": {"Vzz_1e21_V_per_m2": -2.21, "asymmetry": 0.0}, "Si3": {"Vzz_1e21_V_per_m2": -3.08, "asymmetry": 0.22}}}, "structure": {"cell": {"a": 3.923, "c": 10.406}, "sites": [["Mg", "2g", 0, 0.5, 0.244], ["Rh", "1a", 0, 0, 0], ["Pt", "1b", 0.5, 0.5, 0], ["Pt", "2g", 0, 0.5, 0.6391], ["Si", "1c", 0.5, 0.5, 0.5], ["Si", "1d", 0, 0, 0.5], ["Si", "2g", 0, 0.5, 0.8656]], "relaxed_in": "r²SCAN", "starting_structure": "a calculated one from the Alexandria database"}, "ground_state": {"method": "r²SCAN", "program": "dft", "energy_above_hull_meV_per_atom": 86, "magnetic_order": "none"}, "notes_on_the_results": {"notes": ["By Löwdin's projections in the DFT code, Pt1's d orbitals hold 9.00 electrons, and dxy + dx²−y² − (dxz + dyz)/2 − dz² is −0.09, with z along the axis of Vzz; Pt2's d orbitals hold 9.03 electrons, and dxy + dx²−y² − (dxz + dyz)/2 − dz² is +0.01, with z along the axis of Vzz. These counts move charge from anions to cations, so they compare only between sites with like neighbours, and to about 0.03 electron. A positive imbalance makes Vzz more positive, but uneven p orbitals, which aren't counted, often outweigh it.", "The gradient at Pt1 and Pt2 is what is left of large parts that cancel.", "At Mg, Rh, Si1, Si2 and Si3, a coarser mesh of k-points may change the gradient by up to a quarter, or by 0.04 × 10²¹ V/m² where it is small.", "We haven't compared a gradient at Pt1 and Pt2 with measurement, so the known error doesn't cover it."]}, "run_times": {"this_property": ["r²SCAN single point with electric field gradients (10 atoms, 2,420 k-points): 2.4 min on 4 vCPUs (Intel Xeon).", "r²SCAN single point with electric field gradients on a coarser k-mesh as a check (10 atoms, 1,152 k-points): 53 s on 4 vCPUs (Intel Xeon).", "r²SCAN single point (10 atoms, 588 k-points): 27 s on 4 vCPUs (AMD EPYC).", "Together these used 15 vCPU-minutes."]}}